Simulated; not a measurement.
{"formula": "ZnGa2Se4", "space_group": "I-4", "property": "relaxed structure and ground state", "method": {"name": "BEEF-vdW", "program": "VASP 6.6.1", "in_general": "The crystal is relaxed with density functional theory in VASP, a plane-wave PAW code, using BEEF-vdW, a nonlocal van der Waals functional that was trained on molecules, solids and surfaces, with spin. DFT starts from a learned potential's guess (PET-MAD or PET-OMat) where that lies near the starting structure, and from the starting structure too where the guess goes far. A few collinear magnetic orders are tried wherever a moment survives, and the relaxation keeps the starting symmetry unless such an order lowers it. All this is at 0 K, for perfectly ordered crystals, without zero-point energy, spin–orbit coupling or a Hubbard U. VASP gives the energies, forces and stresses, and our own optimiser moves the atoms and the cell, with the stress corrected for the finite cutoff."}, "values": {"volume_Å3_per_atom": 25.49, "density_g_per_cm3": 4.85, "formation_energy_eV_per_atom": -0.652, "band_gap_eV": 1.35, "least_direct_gap_eV": 1.35, "magnetic_order": "none"}, "structure": {"cell": {"a": 5.663, "c": 11.131}, "sites": [["Zn", "2a", 0, 0, 0], ["Ga", "2b", 0, 0, 0.5], ["Ga", "2c", 0, 0.5, 0.25], ["Se", "8g", 0.2343, 0.259, 0.6331]], "relaxed_in": "BEEF-vdW", "starting_structure": "a calculated one from the Materials Project", "before_relaxation": {"space_group": "I-4", "cell": {"a": 5.561, "c": 10.953}, "sites": [["Zn", "2a", 0, 0, 0], ["Ga", "2b", 0, 0, 0.5], ["Ga", "2c", 0, 0.5, 0.25], ["Se", "8g", 0.2357, 0.2572, 0.6322]]}}, "notes_on_the_results": {"notes": ["Relaxed ZnGa₂Se₄: space group I-4, 7 atoms in the primitive cell, 25.49 Å³ per atom, 4.85 g/cm³", "Neighbours: Zn has 4 Se at 2.51 Å [ZnSe₄ tetrahedron]. Ga1 has 4 Se at 2.47 Å [GaSe₄ tetrahedron]. Ga2 has 4 Se at 2.47 Å [GaSe₄ tetrahedron, angles 106 to 116°]. Se has 2 Ga at 2.47 Å and 1 Zn at 2.51 Å. The shortest Zn–Ga distance is 3.97 Å and Ga–Ga 3.97 Å.", "Formation energy: −0.652 eV per atom, from hcp Zn (space group P6_3/mmc), α-Ga (space group Cmce) and trigonal Se (space group P3_121).", "Magnetism: no moments survive from a start with parallel spins.", "Band gap (BEEF-vdW): 1.35 eV, direct, at Γ."]}, "run_times": {"this_calculation": ["VASP, BEEF-vdW single point, 2 runs (7 atoms): 26 s (32 k-points, spin-polarised, light settings) and 38 s (128 k-points) on 16 vCPUs.", "The learned potential PET-OMat, finite-difference Hessian to precondition DFT's relaxation (7 atoms): 12 s on 4 vCPUs (AMD EPYC).", "VASP, BEEF-vdW relaxation (7 atoms, 32 k-points, 3 steps): 57 s on 16 vCPUs (AMD EPYC).", "VASP, BEEF-vdW single point with band energies (7 atoms, 4×4×4 k-mesh, bands at 65 k-points): 48 s on 16 vCPUs (Intel Xeon).", "Together these used 46 vCPU-minutes."]}}